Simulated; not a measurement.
{"formula": "BiTiSbO6", "space_group": "P-31c", "property": "surface energy and band edges", "of": {"face": "(1 0 -1 2)", "termination": "2 O, with 2 O at 0.22 Å and TiSb at 0.60 Å beneath it as cut"}, "method": {"name": "r²SCAN on a slab, with HSE06 for the band edges that are marked so", "program": "dft", "known_error": "In our tests on ten faces, ionisation energies were on average 0.4 eV off in HSE06 and 0.8 in r²SCAN, and up to 1.1 and 1.7 too low (MgO), and seven faces' affinities 0.3 and 0.4 eV off on average, and up to 0.9 and 1.2; the surface energy is untested."}, "notes": ["The cut breaks 5.7 Bi–O (2.39 Å), 2.8 Sb–O (1.98 Å) and 2.8 Ti–O (1.97 Å) bonds per nm², for the two new faces together.", "The slab is bare and stoichiometric. A learned potential (PET-OMat) chose its cut and starting positions, from which r²SCAN relaxed it, with its middle held. A reconstruction may have been missed.", "The remaining notes are on the crystal's structure and ground state.", "With spin–orbit coupling a gap in r²SCAN is usually too narrow, so it needn't be nearer the real one than the gap without."], "structure": {"cell": {"a": 5.231, "c": 9.919}, "sites": [["Bi", "2b", 0, 0, 0], ["Ti", "2c", "1/3", "2/3", 0.25], ["Sb", "2d", "2/3", "1/3", 0.25], ["O", "12i", 0.0023, 0.3715, 0.1413]], "relaxed_in": "r²SCAN", "starting_structure": "a calculated one from the Alexandria database", "slab": {"atoms": 108, "thickness_A": 20.1, "surface_cell": {"a": 5.23, "b": 13.43, "gamma": 90.0}}}, "values": {"surface_energy_J_per_m2": 0.79, "ionisation_energy_eV": 6.66, "electron_affinity_eV": 4.59, "ionisation_energy_hse06_eV": 7.14, "electron_affinity_hse06_eV": 4.18, "gap_at_face_eV": 2.07, "tensile_surface_stress_averaged_over_directions_N_per_m": 0.2, "outer_atoms_move_out_from_slab_middle_A": {"O": -0.07}}, "ground_state": {"method": "r²SCAN", "program": "dft", "energy_above_hull_meV_per_atom": 27, "magnetic_order": "none"}, "notes_on_the_results": {"notes": ["The values leave out spin–orbit coupling, which takes the crystal's gap from 2.07 to 1.96 eV, and can move both band edges.", "The remaining notes are on the crystal's structure and ground state.", "Without spin–orbit coupling, a wide gap in r²SCAN of an oxide of Bi is typically within about 10% of the measured edge of absorption."]}, "run_times": {"this_property": ["The learned potential PET-OMat, first guess at the structure, which DFT may not use (18 atoms): 10 s on 4 vCPUs (AMD EPYC).", "The learned potential PET-OMat, screening and relaxations of candidate slabs, 3 runs (at most 128 atoms): from 2.0 min (1 face) to 8.6 min (13 faces) on 16 vCPUs, summing to 13 min.", "r²SCAN relaxation in a fixed cell, 6 runs (8 k-points, cell with vacuum): from 30 s (54 atoms, 7 steps) to 79 s (108 atoms, 9 steps) on 16 vCPUs (AMD EPYC), summing to 4.8 min.", "r²SCAN single point, 10 runs: from 10 s (72 atoms, 3 k-points, cell with vacuum) to 58 s (72 atoms, 12 k-points, cell with vacuum) on 16 vCPUs, summing to 4.4 min.", "r²SCAN single point, 2 runs (18 atoms): 8 s (64 k-points) and 11 s (72 k-points) on 4 vCPUs (AMD EPYC).", "r²SCAN single point with band energies, 3 runs (bands at 22 k-points, cell with vacuum): from 80 s (90 atoms, 12 k-points) to 91 s (108 atoms, 8 k-points) on 16 vCPUs (AMD EPYC), summing to 4.3 min.", "r²SCAN single point with band energies, 2 runs (18 atoms, 48 k-points, bands at 1 k-point): 9 s each on 4 vCPUs (Intel Xeon).", "HSE06 single point with band energies (18 atoms, 48 k-points, bands at 1 k-point): 11 s on 16 vCPUs (AMD EPYC).", "HSE06 single point, 3 runs (cell with vacuum): from 71 s (72 atoms, 3 k-points) to 95 s (72 atoms, 6 k-points) on 16 vCPUs (AMD EPYC), summing to 4.1 min.", "Together these used 8.3 vCPU-hours.", "These runs were for 3 cuts of its faces together."]}}